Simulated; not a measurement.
{"formula": "Sc2HfNb3N6", "space_group": "C2/m", "property": "electric field gradients and quadrupole couplings", "method": {"name": "r²SCAN", "program": "dft", "known_error": "In our tests on 74 crystals, 83 quadrupole couplings of various elements lay typically 10% from the measured ones, and within 25% four times in five, though small ones can be far off."}, "notes": ["The gradients are for atoms at rest. Vzz is the tensor's principal value of largest size. A coupling is the size of eQVzz/h, for the isotope's tabulated quadrupole moment Q (Stone, IAEA, INDC(NDS)-0833, 2021). A site's number counts its element's sites in the structure's order.", "Spin–orbit coupling is left out, which can move the gradients at and beside Hf. In our tests it moved some heavy elements' by next to nothing, and Bi's in Bi₂Se₃ by over half."], "caution": "Some of these results are doubtful; see the notes after them.", "structure": {"cell": {"a": 5.422, "b": 9.378, "c": 5.486, "beta": 108.97}, "sites": [["Sc", "4g", 0, 0.3335, 0], ["Hf", "2a", 0, 0, 0], ["Nb", "2d", 0, 0.5, 0.5], ["Nb", "4h", 0, 0.1778, 0.5], ["N", "4i", 0.2478, 0, 0.7458], ["N", "8j", 0.2466, 0.1653, 0.2422]], "relaxed_in": "r²SCAN", "starting_structure": "a calculated one from the Alexandria database"}, "values": {"sites": {"Sc": {"Vzz_1e21_V_per_m2": -0.74, "asymmetry": 0.37, "isotope": "45Sc", "quadrupole_coupling_size_MHz": 3.95, "highest_NQR_line_MHz": 0.834}, "Hf": {"Vzz_1e21_V_per_m2": 5.8, "asymmetry": 0.42, "isotope": "177Hf", "quadrupole_coupling_size_MHz": 473, "highest_NQR_line_MHz": 99.5}, "Nb1": {"Vzz_1e21_V_per_m2": -2.14, "asymmetry": 0.85, "Vzz_axis": "at 72° to its shortest bond (to N)", "isotope": "93Nb", "quadrupole_coupling_size_MHz": 16.6, "highest_NQR_line_MHz": 2.59}, "Nb2": {"Vzz_1e21_V_per_m2": -2.22, "asymmetry": 0.62, "Vzz_axis": "along c", "isotope": "93Nb", "quadrupole_coupling_size_MHz": 17.2, "highest_NQR_line_MHz": 2.77}, "N1": {"Vzz_1e21_V_per_m2": -0.75, "asymmetry": 0.33, "isotope": "14N", "quadrupole_coupling_size_MHz": 0.373, "highest_NQR_line_MHz": 0.31}, "N2": {"Vzz_1e21_V_per_m2": -0.71, "asymmetry": 0.07, "isotope": "14N", "quadrupole_coupling_size_MHz": 0.352, "highest_NQR_line_MHz": 0.27}}}, "ground_state": {"method": "r²SCAN", "program": "dft", "energy_above_hull_meV_per_atom": 105, "magnetic_order": "none"}, "notes_on_the_results": {"notes": ["At Nb2, a coarser mesh of k-points changes the gradient by 5%.", "By Löwdin's projections, Nb1's d orbitals hold 3.86 electrons, and dxy + dx²−y² − (dxz + dyz)/2 − dz² is −0.12, with z along the axis of Vzz; Nb2's d orbitals hold 3.90 electrons, and dxy + dx²−y² − (dxz + dyz)/2 − dz² is −0.09, with z along the axis of Vzz. These counts move charge from anions to cations, so they compare only between sites with like neighbours, and to about 0.03 electron. A positive imbalance makes Vzz more positive, but uneven p orbitals, which aren't counted, often outweigh it.", "At Sc, Hf, N1 and N2, a coarser mesh of k-points may change the gradient by up to a quarter, or by 0.04 × 10²¹ V/m² where it is small.", "Where the asymmetry is near 1, Vzz's sign and axis say little."]}, "run_times": {"this_property": ["r²SCAN single point with electric field gradients, 2 runs (12 atoms): 9 s (9×9×9 k-mesh) and 22 s (1,584 k-points) on 16 vCPUs (AMD EPYC).", "r²SCAN single point (12 atoms, 9×9×9 k-mesh): 16 s on 16 vCPUs (AMD EPYC).", "Together these used 13 vCPU-minutes."]}}